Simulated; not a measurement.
{"formula": "C6H10MnN8O", "space_group": "P-1", "property": "refractive index and optical absorption", "method": {"name": "r²SCAN+rVV10 by independent particles, moved to HSE06's gap, without excitons, local fields, phonons or spin–orbit coupling", "program": "dft", "known_error": "We have no test on magnets, and in our tests on 54 other crystals with direct gaps over 1.2 eV, it missed the refractive index measured below the gap by 3% on average."}, "notes": ["The onsets share the error of HSE06's gap. In our tests on eight chalcogenides of divalent manganese, HSE06 missed the measured gap by 0.3 eV on average, and was about 1 eV too narrow in the one oxide.", "Coordinates of k are in the reciprocal axes of the conventional cell.", "The remaining notes are on the crystal's structure and ground state.", "r²SCAN makes azides too stable beside N₂. So an azide can seem stable though the real one would release energy by giving off N₂.", "Without a U, the gap in r²SCAN+rVV10 of a compound with moments on an open d shell can be several times too narrow.", "r²SCAN+rVV10 can choose the wrong magnetic order, or give one to a crystal that really has none."], "caution": "Some of these results are doubtful; see the notes after them.", "structure": {"cell": {"a": 7.188, "b": 8.349, "c": 9.165, "alpha": 72.99, "beta": 72.64, "gamma": 88.92}, "sites": [["Mn", "1a", 0, 0, 0], ["Mn", "1e", 0.5, 0.5, 0], ["C", "2i", 0.0532, 0.6594, 0.5782], ["C", "2i", 0.077, 0.4158, 0.2694], ["C", "2i", 0.1701, 0.1496, 0.4726], ["C", "2i", 0.2546, 0.6037, 0.5244], ["C", "2i", 0.2929, 0.2179, 0.3176], ["C", "2i", 0.4087, 0.751, 0.4649], ["O", "2i", 0.1874, 0.9141, 0.1493], ["N", "2i", -0.0008, 0.2112, 0.5243], ["N", "2i", 0.1688, 0.8765, 0.8293], ["N", "2i", 0.1988, 0.2251, 0.8707], ["N", "2i", 0.223, 0.7409, 0.8638], ["N", "2i", 0.2498, 0.3553, 0.2185], ["N", "2i", 0.2785, 0.6056, 0.893], ["N", "2i", 0.3459, 0.2547, 0.8899], ["N", "2i", 0.4954, 0.2895, 0.9069], ["H", "2i", 0.0404, 0.5256, 0.1876], ["H", "2i", 0.1245, 0.8688, 0.2668], ["H", "2i", 0.2091, 0.0449, 0.5581], ["H", "2i", 0.2662, 0.5497, 0.4267], ["H", "2i", 0.2785, 0.5054, 0.6242], ["H", "2i", 0.2987, 0.8467, 0.1228], ["H", "2i", 0.3912, 0.8458, 0.36], ["H", "2i", 0.397, 0.8105, 0.5582], ["H", "2i", 0.4281, 0.1638, 0.2729], ["H", "2i", 0.4447, 0.291, 0.5688]], "relaxed_in": "r²SCAN+rVV10", "starting_structure": "a measured one from the Crystallography Open Database"}, "values": {"refractive_index_at_long_wavelengths": 1.82, "electronic_permittivity": 3.3, "refractive_index_at_589_nm": 1.88, "refractive_index_at_589_nm_by_polarisation": {"at 12° from c": 1.68, "at 41° from b": 1.88, "at 36° from a": 2.05}, "birefringence_at_long_wavelengths": 0.329, "birefringence_at_589_nm": 0.367, "abbe_number": null, "onset_of_direct_absorption_at_1_per_μm_eV": 2.66, "onset_above_band_gap_eV": 0.27, "onset_of_direct_absorption_at_10_per_μm_eV": 4.28, "direct_absorption_at_589_nm_per_μm": 0, "efficiency_of_an_ideal_solar_cell_0.5_μm_thick_by_direct_absorption_percent": 6.3}, "ground_state": {"method": "r²SCAN+rVV10", "program": "dft", "energy_above_hull_meV_per_atom": 269, "magnetic_order": "ferrimagnetic"}, "notes_on_the_results": {"notes": ["Every transition is moved up by 1.32 eV, which makes the least direct gap 2.57 eV, as in HSE06. The band gap in HSE06 is 2.39 eV, and without a phonon or the flip of a spin nothing is absorbed between the two.", "The transition across r²SCAN+rVV10's least direct gap, at the zone-boundary point k = (0.5, 0, 0), is weak: its Kane energy 2|p|²/m is 0.03 eV, as a mean over polarisations. The first transition at that point whose mean Kane energy is 1 eV or more lies 1.77 eV higher.", "Some polarisation reaches 1 per μm at 2.61 eV, but from 3.28 to 3.84 eV none does, and only at 3.92 eV do they all. The first polarisation lies at 20° from b and the last at 21° from c, 78° apart. In between, the strongest absorption falls back to 0.00 per μm, at 3.50 eV.", "Up to 10 eV, the mean ε₂, smoothed, has peaks of 0.30 at 2.9 eV, 1.8 at 4.5 eV, 3.4 at 5.6 eV and 4.2 at 6.6 eV.", "The mean index rises by 0.0737 from 656 to 486 nm, for an Abbe number of 11.9, which doesn't count, since the crystal absorbs at or near those wavelengths.", "Sunlight (AM1.5G) offers 7.6 mA/cm² above the band gap of 2.39 eV, of which a film 500 nm thick on a mirror, with no reflection at its front, absorbs 3.3 by direct transitions. With only the radiative loss of a perfect absorber with that gap, a film's efficiency would be 6.3%. That is as uncertain as the absorption near the edge.", "The shift exceeds the gap that it corrects, so the strength of the absorption near the edge is uncertain. Where that absorption is strong, the index is uncertain too, even at long wavelengths. In a magnet one shift for all transitions is crude, and those within an ion's own shell, which colour many such crystals, are missing. Local fields would lower the index and the absorption most for light polarised perpendicular to its layers. In our tests on four layered semiconductors, that index less the one within the layers was 0.2 to 0.6 too high, so a large birefringence may be half the real one, and a small one many times too small or of the wrong sign.", "A weaker band lies below the main absorption, and the onset at 1 per μm may be either's.", "The remaining notes are on the crystal's structure and ground state.", "Its volume ends 6% smaller than in the measured structure from which it began. The calculation leaves out thermal and zero-point expansion.", "Its opposed Mn moments are equal, as in an antiferromagnet, and it counts as ferrimagnetic only because no symmetry relates their sites."]}, "run_times": {"this_property": ["HSE06 single point with band energies (52 atoms, 18 k-points, bands at 7 k-points, spin-polarised): 77 s on 32 vCPUs (AMD EPYC).", "r²SCAN+rVV10 single point with independent-particle optics, 2 runs (52 atoms, 96 k-points, spin-polarised): 3.2 min (1 k-point for the optics, 72 empty bands) and 46 min (133 empty bands) on 16 vCPUs (AMD EPYC).", "Together these used 14 vCPU-hours."]}}